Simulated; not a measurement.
{"formula": "Sr3PtAg", "space_group": "Cmmm", "property": "relaxed structure and formation energy", "method": {"name": "r²SCAN", "program": "our DFT code", "known_error": "On alloys and other crystals with few anions or none in our tests, it missed measured formation enthalpies by 0.05 eV per atom and volumes by 1.5% on average. Its competing phases and elements may have used any of our builds. Put on one zero, their energies agreed within 0.13 meV per atom in nine of ten, but about one magnetic run in fifty ended in another state."}, "notes": ["A learned potential took the relaxation's first steps, and DFT finished it. No distortion of lower symmetry was looked for, except any that an order of spins or orbitals brings, so the crystal may be unstable against one.", "The values with spin–orbit coupling rest on a further run, with no atom moved. All the others leave it out. In our tests on six compounds, our DFT code and VASP differed by 0.01 eV per atom on average in the coupling's effect on the formation energy.", "The hull is built from a list of measured and predicted phases of these elements, in the same method. Most of those were relaxed by a learned potential and then loosely by DFT, which in a few left the potential's cell as it was.", "In our tests the cohesive energies of 22 transition metals missed by 0.4 eV per atom on average, and a compound carries its elements' errors in proportion.", "The states at the Fermi level are averaged over about 0.1 eV.", "A label such as Sr1 counts that element's sites, in the structure's order.", "The formation energy is relative to fcc Sr (ferromagnetic in r²SCAN, unlike the real metal; the moments lower that metal by about 8 meV per Sr atom), fcc Pt and fcc Ag.", "Our list of phases has no other structure of this formula, so none was compared."], "values": {"formation_energy_eV_per_atom": -0.448, "energy_above_hull_meV_per_atom": 96, "cohesive_energy_eV_per_atom": 3.24, "band_gap_eV": 0.0, "states_at_fermi_level_per_eV_per_atom": 0.28, "unenhanced_sommerfeld_coefficient_mJ_per_K2_per_mol_of_atoms": 0.65, "density_g_per_cm3": 5.28, "volume_Å3_per_atom": 35.57, "magnetic_order": "none", "formation_energy_with_spin_orbit_eV_per_atom": -0.417, "band_gap_with_spin_orbit_eV": 0.0, "states_at_fermi_level_with_spin_orbit_per_eV_per_atom": 0.29, "dimensions_of_bonding": 3, "is_polar": false, "nearest_neighbours_Å": {"Sr–Pt": 2.96, "Sr–Ag": 3.28}, "neighbours": {"Sr1": "2 Pt at 3.01 Å and 2 Ag at 3.28 Å", "Sr2": "2 Pt at 2.96 Å (95° apart), 3 Ag (2 at 3.52 and 1 at 3.88 Å) and 1 Sr at 3.82 Å", "Pt": "6 Sr (4 at 2.96 and 2 at 3.01 Å) [octahedron, angles 85 to 95°]", "Ag1": "8 Sr at 3.52 Å [cube]", "Ag2": "8 Sr (4 at 3.28 and 4 at 3.88 Å)"}, "lowest_mixture_of_other_formulas": [{"formula": "Sr2Pt", "space_group": "Fm-3m", "share_of_atoms": 0.6, "formation_energy_eV_per_atom": -0.714, "structure_is_from": "Alexandria"}, {"formula": "SrAg", "space_group": "Pnma", "share_of_atoms": 0.4, "formation_energy_eV_per_atom": -0.29, "structure_is_from": "the Materials Project"}], "energy_above_that_mixture_meV_per_atom": 96}, "structure": {"cell": {"a": 10.762, "b": 15.184, "c": 4.353}, "sites": [["Sr", "4i", 0, 0.3386, 0], ["Sr", "8q", 0.1859, 0.1257, 0.5], ["Pt", "4e", 0.25, 0.25, 0], ["Ag", "2a", 0, 0, 0], ["Ag", "2c", 0.5, 0, 0.5]], "relaxed_in": "r²SCAN", "before_relaxation": {"source": "a calculated one from the Alexandria database", "space_group": "Cmmm", "cell": {"a": 10.827, "b": 15.366, "c": 4.354}, "sites": [["Sr", "4i", 0, 0.3364, 0], ["Sr", "8q", 0.1861, 0.1255, 0.5], ["Pt", "4e", 0.25, 0.25, 0], ["Ag", "2a", 0, 0, 0], ["Ag", "2c", 0.5, 0, 0.5]]}}, "notes_on_the_results": {"notes": ["No lower state came from starting with parallel spins.", "Its electrons could fill whole bands, but these overlap the next by at least 0.72 eV."]}, "run_times": {"relaxation_and_ground_state": ["The learned potential PET-MAD, first guess at the structure, which DFT may not use (10 atoms): 15 s on 4 vCPUs (AMD EPYC).", "Our DFT code, r²SCAN single point, 4 runs (10 atoms): from 13 s (96 k-points, light settings) to 28 s (96 k-points, spin-polarised, light settings) on 4 vCPUs (Intel Xeon), summing to 93 s.", "Our DFT code, r²SCAN relaxation, 2 runs (10 atoms): 20 s (288 k-points, 3 steps) and 23 s (120 k-points, 6 steps) on 16 vCPUs (Intel Xeon).", "Our DFT code, r²SCAN single point with band energies, 3 runs (10 atoms, 144 k-points): from 19 s (bands at 34 k-points) to 28 s (bands at 370 k-points) on 16 vCPUs (Intel Xeon), summing to 72 s.", "Our DFT code, r²SCAN single point with band energies (10 atoms, 144 k-points, bands at 30 k-points): 20 s on 4 vCPUs (AMD EPYC).", "Our DFT code, r²SCAN single point with density of states (10 atoms, 64 k-points, 512-point k-mesh for the density of states): 10 s on 16 vCPUs (Intel Xeon).", "Our DFT code, r²SCAN+SOC single point with density of states (10 atoms, 64 k-points, 512-point k-mesh for the density of states): 35 s on 16 vCPUs (Intel Xeon).", "Together these used 51 vCPU-minutes."]}}